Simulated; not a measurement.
{"formula": "Rb3Cr2PuSe6", "space_group": "C2/m", "property": "refractive index and optical absorption", "method": {"name": "r²SCAN+rVV10 by independent particles, moved to HSE06's gap, without excitons, local fields, phonons or spin–orbit coupling", "program": "dft", "known_error": "We have no test on magnets, and in our tests on 54 other crystals with direct gaps over 1.2 eV, it missed the refractive index measured below the gap by 3% on average."}, "notes": ["Spin–orbit coupling, which is left out, splits a partly filled f shell, and may change the gap and this spectrum markedly.", "HSE06 can open a false gap in a magnetic chalcogenide, pnictide or intermetallic compound of V, Cr, Fe, Co or Ni that is really a metal, or make a real gap far too wide: in one of our tests three times the measured one.", "The onsets share the error of HSE06's gap. We have no test on such magnets, and in our tests on four magnetic dioxides of actinides HSE06 missed the measured gap by 0.3 eV on average.", "Coordinates of k are in the reciprocal axes of the conventional cell.", "The remaining notes are on the crystal's structure and ground state.", "A partly filled 5f shell has several states in r²SCAN, and a calculation can end in one that is up to 0.1 eV per atom above the lowest, with another gap and another ranking of the magnetic orders.", "r²SCAN puts the filled 5f levels of plutonium too high and the empty ones too low, so the real gap may be much wider than r²SCAN's.", "The ground state's two gaps alone don't show whether spin–orbit coupling has inverted the bands.", "With spin–orbit coupling a gap in r²SCAN+rVV10 is usually too narrow, unless the bands are inverted, so it needn't be nearer the real one than the gap without.", "r²SCAN+rVV10 can choose the wrong magnetic order, or give one to a crystal that really has none."], "caution": "Some of these results are doubtful; see the notes after them.", "structure": {"cell": {"a": 6.923, "b": 11.808, "c": 8.15, "beta": 105.92}, "sites": [["Rb", "2a", 0, 0, 0], ["Rb", "4g", 0, 0.3434, 0], ["Cr", "4h", 0, 0.1678, 0.5], ["Pu", "2d", 0, 0.5, 0.5], ["Se", "4i", 0.1959, 0, 0.6784], ["Se", "8j", 0.2453, 0.3184, 0.6862]], "relaxed_in": "r²SCAN+rVV10", "starting_structure": "a calculated one from the Alexandria database"}, "values": {"refractive_index_at_long_wavelengths": 2.51, "electronic_permittivity": 6.32, "refractive_index_at_589_nm": 2.91, "refractive_index_at_589_nm_by_polarisation": {"perpendicular to the ab plane": 2.48, "along b": 3.11, "along a": 3.12}, "birefringence_at_long_wavelengths": 0.298, "birefringence_at_589_nm": 0.639, "abbe_number": null, "onset_of_direct_absorption_at_1_per_μm_eV": 1.85, "onset_above_band_gap_eV": 0.48, "onset_of_direct_absorption_at_10_per_μm_eV": 2.13, "direct_absorption_at_589_nm_per_μm": 9.9, "efficiency_of_an_ideal_solar_cell_0.5_μm_thick_by_direct_absorption_percent": 17.9}, "ground_state": {"method": "r²SCAN+rVV10", "program": "dft", "energy_above_hull_meV_per_atom": 45, "magnetic_order": "ferromagnetic", "kind_of_order_is_decided_in_this_method": false}, "notes_on_the_results": {"notes": ["Every transition is moved up by 1.22 eV, which makes the least direct gap 1.81 eV, as in HSE06. The band gap in HSE06 is 1.37 eV, and without phonons nothing is absorbed between the two.", "The transition across r²SCAN+rVV10's least direct gap, at a point near k = (0.53, 0, −0.55), is weak: its Kane energy 2|p|²/m is 0.02 eV, as a mean over polarisations. The first transition at that point whose mean Kane energy is 1 eV or more lies 2.56 eV higher.", "Some polarisation reaches 1 per μm at 1.81 eV, and at 2.05 eV all of them do, a spread of 0.24 eV. The first polarisation lies at 8° from a and the last perpendicular to the ab plane, 85° apart.", "Up to 9 eV, the mean ε₂, smoothed by 0.1 eV, has peaks of 2.9 at 2.4 eV, 6.9 at 4.5 eV and 7.0 at 5.3 eV.", "Light of 589 nm lies above the direct gap, so the index there is the real part of a complex one, which we haven't tested and which can change fast with the wavelength. The mean index doesn't rise from 656 nm to 486, where it is 2.97 and 2.49, so it has no Abbe number.", "Sunlight (AM1.5G) offers 33.9 mA/cm² above the band gap of 1.37 eV, of which a film 500 nm thick on a mirror, with no reflection at its front, absorbs 18.4 by direct transitions. With only the radiative loss of a perfect absorber with that gap, a film's efficiency would be 17.9%. With so indirect a gap a real film also absorbs with a phonon's help, as silicon does, and could be far more efficient. That is as uncertain as the absorption near the edge.", "The shift exceeds the gap that it corrects, so the strength of the absorption near the edge is uncertain. Where that absorption is strong, the index is uncertain too, even at long wavelengths. In a magnet one shift for all transitions is crude, and those within an ion's own shell, which colour many such crystals, are missing. With Pu, spin–orbit coupling could lower the edge by anything from almost nothing to about 1.2 eV, and no value from this spectrum is corrected for that. If p, d or f levels of Pu form a band edge, spin–orbit coupling mixes them, which can brighten a weak or forbidden transition, though not one that parity forbids, and can shrink the spread between polarisations. r²SCAN+rVV10 misplaces the f levels of Pu, so the transitions from or to them are unreliable.", "The remaining notes are on the crystal's structure and ground state.", "The ground state's moments on plutonium are the spins alone, without the orbital moments that spin–orbit coupling brings. The real moments on plutonium, and their order, may be quite different, or they may vanish.", "The magnetic order is undecided, since the lowest states are too close to rank with confidence.", "The gap depends on the order: in r²SCAN+rVV10 and on the same k-points, another state, with opposed spins and no net moment, has a gap that is 0.13 eV wider."]}, "run_times": {"this_property": ["HSE06 single point with band energies, 2 runs (12 atoms, 3×3×3 k-mesh, bands at 6 k-points, spin-polarised): 17 to 21 min each on 16 vCPUs (Intel Xeon).", "PBEsol+U single point, 2 runs (12 atoms, 12 k-points, spin-polarised): 22 to 23 s each on 4 vCPUs (Intel Xeon).", "PBEsol+U search for the lowest filling of the orbitals (12 atoms, 12 k-points, spin-polarised, light settings): 2.8 min on 4 vCPUs (Intel Xeon).", "r²SCAN+rVV10 single point with independent-particle optics, 2 runs (12 atoms, 128 k-points, spin-polarised): 2.3 min (1 k-point for the optics, 41 empty bands) and 13 min (80 empty bands, k·p interpolation between the k-points) on 16 vCPUs.", "Together these used 14 vCPU-hours."]}}